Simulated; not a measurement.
{"formula": "SrSeO4", "space_group": "I4_1/a", "property": "relaxed structure and formation energy", "method": {"name": "r²SCAN", "program": "dft", "known_error": "On oxides and halides in our tests, it missed measured formation enthalpies by 0.07 eV per atom and volumes by 1% on average. Its competing phases and elements may have used any of our builds. Put on one zero, their energies agreed within 0.13 meV per atom in nine of ten, but about one magnetic run in fifty ended in another state."}, "notes": ["A learned potential took the relaxation's first steps, and DFT finished it. No distortion of lower symmetry was looked for, except any that an order of spins or orbitals brings, so the crystal may be unstable against one.", "The hull is built from a list of measured and predicted phases of these elements, in the same method. Most of those were relaxed by a learned potential and then loosely by DFT, which in a few left the potential's cell as it was.", "The formation energy is relative to fcc Sr (ferromagnetic in r²SCAN, unlike the real metal; the moments lower that metal by about 8 meV per Sr atom), trigonal Se and O₂ molecules.", "The gap in r²SCAN is typically 20 to 30% too narrow, by our tests."], "caution": "Some of these results are doubtful; see the notes after them.", "values": {"formation_energy_eV_per_atom": -1.847, "energy_above_hull_meV_per_atom": 9, "cohesive_energy_eV_per_atom": 4.46, "band_gap_eV": 4.57, "gap_is_direct": false, "least_direct_gap_eV": 4.65, "density_g_per_cm3": 4.59, "volume_Å3_per_atom": 13.92, "magnetic_order": "none", "dimensions_of_bonding": 3, "is_polar": false, "nearest_neighbours_Å": {"Se–O": 1.65, "Sr–O": 2.6}, "neighbours": {"Sr": "8 O (4 at 2.60 and 4 at 2.62 Å) [SrO₈ triangular dodecahedron]", "Se": "4 O at 1.65 Å [SeO₄ tetrahedron]", "O": "1 Se at 1.65 Å and 2 Sr at 2.60 and 2.62 Å"}, "lowest_mixture_of_other_formulas": [{"formula": "SrSeO3", "space_group": "P2_1/m", "share_of_atoms": 0.833, "formation_energy_eV_per_atom": -2.052, "structure_is_from": "the Materials Project"}, {"formula": "O2", "space_group": "C2/m", "share_of_atoms": 0.167, "formation_energy_eV_per_atom": -0.028, "structure_is_from": "the Materials Project"}], "energy_above_that_mixture_meV_per_atom": -132}, "measured": ["Measured on SrSeO4 (orthorhombic): density 4.25 g/cm³ (298 K).", "Measured on SrSeO4 (P21/c): density 4.25 g/cm³.", "Measured on SrSeO4 (P21/c): formation enthalpy -1143 kJ/mol (298 K).", "Measured on SrSeO4 (P21/c): formation enthalpy -1152.7 kJ/mol (single crystal, 298.15 K, derived via ionic enthalpies, possible systematic error, solution calorimetry and solubility).", "Measured on SrSeO4 (P21/c): volume 14.52 Å³/atom (diffraction)."], "structure": {"origin_choice": 2, "cell": {"a": 5.237, "c": 12.178}, "sites": [["Sr", "4a", 0, 0.25, 0.125], ["Se", "4b", 0, 0.25, 0.625], ["O", "16f", 0.1157, 0.0142, 0.6994]], "relaxed_in": "r²SCAN", "before_relaxation": {"source": "a guess, made by putting other elements into another crystal's structure, and relaxing or resizing it with learned potentials", "space_group": "I4_1/a", "origin_choice": 2, "cell": {"a": 5.234, "c": 12.155}, "sites": [["Sr", "4a", 0, 0.25, 0.125], ["Se", "4b", 0, 0.25, 0.625], ["O", "16f", 0.1166, 0.014, 0.6994]]}}, "notes_on_the_results": {"notes": ["Through its 8 O, Sr shares edges with 4 Sr, and corners with 8 Se. Through its 4 O, Se shares corners with 8 Sr.", "The crystal lies 9 meV per atom above another structure of this formula, a measured one (COD 9014342) in space group P2_1/c. That structure has a formation energy of −1.856 eV per atom and 14.6 Å³ per atom, and is listed with 24 atoms in its primitive cell. On its own mesh of k-points, that structure's gap is 4.7 eV in r²SCAN.", "The relaxed crystal is itself among the listed phases, one built by analogy with a form of CaSeO₄.", "No moments survive from a start with parallel spins.", "The band gap is indirect, from a point near k = (0.22, 0.15, 0) to Γ. The least direct gap lies at Γ. Here k is in the reciprocal axes of the conventional cell."]}, "run_times": {"relaxation_and_ground_state": ["The learned potential PET-MAD, first guess at the structure, which DFT may not use (12 atoms): 14 s on 4 vCPUs (AMD EPYC).", "r²SCAN single point, 2 runs (12 atoms): 8 s (75 k-points, spin-polarised) and 9 s (245 k-points) on 4 vCPUs (AMD EPYC).", "r²SCAN relaxation (12 atoms, 75 k-points, 5 steps): 10 s on 4 vCPUs (AMD EPYC).", "r²SCAN single point with band energies, 3 runs (12 atoms, 75 k-points): from 7 s (bands at 15 k-points) to 13 s (bands at 81 k-points) on 4 vCPUs (AMD EPYC), summing to 28 s.", "Together these used 4.6 vCPU-minutes."]}}